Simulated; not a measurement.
{"formula": "Rb2Al2Sb2O7", "space_group": "P-3m1", "property": "electronic permittivity and Born charges", "method": {"name": "HSE06 perturbation theory, with the ions held, on the structure from r²SCAN", "program": "dft", "known_error": "In our tests of HSE06 on 19 crystals without moments, the electronic permittivity was typically 2% from the measured one, and at worst 35% too low."}, "notes": ["The indices and the reflectance, at normal incidence, hold well below the gap and above the vibrations, and the polarisability is by Clausius and Mossotti's relation. A single permittivity is a mean over directions, and the single index and the reflectance follow from the mean electronic permittivity. The principal indices are listed lowest first, and the birefringence is their spread.", "Tensors have x along a and y in the plane of a and b, and a Born tensor is that of the atom at its site's listed position, with a row for each direction of the field. An element's sites are numbered in the structure's order.", "The structure's stability wasn't tested in HSE06.", "The values leave out spin–orbit coupling.", "The remaining notes are on the crystal's structure and ground state.", "The gap in r²SCAN is typically 20 to 30% too narrow, by our tests."], "values": {"electronic_permittivity": 2.91, "refractive_index": 1.71, "principal_refractive_indices": [1.643, 1.736, 1.736], "birefringence": 0.093, "reflectance_below_the_gap": 0.068, "electronic_polarisability_Å3_per_formula_unit": 21.8, "electronic_permittivity_tensor": [[3.01, 0, 0], [0, 3.01, 0], [0, 0, 2.7]], "born_charges_e": [{"site": "Rb", "mean": 1.26, "tensor": [[1.2, 0, 0], [0, 1.2, 0], [0, 0, 1.39]]}, {"site": "Al", "mean": 2.74, "tensor": [[3.12, 0, 0], [0, 3.12, 0], [0, 0, 1.99]]}, {"site": "Sb", "mean": 2.42, "tensor": [[2.64, 0, 0], [0, 2.64, 0], [0, 0, 1.99]]}, {"site": "O1", "mean": -1.86, "tensor": [[-1.76, 0, 0], [0, -1.76, 0], [0, 0, -2.06]]}, {"site": "O2", "mean": -1.83, "tensor": [[-2.44, 0.71, -0.4], [0.71, -1.61, 0.23], [-0.14, 0.08, -1.45]]}]}, "structure": {"cell": {"a": 5.686, "c": 8.399}, "sites": [["Rb", "2d", "1/3", "2/3", 0.4071], ["Al", "2c", 0, 0, 0.2037], ["Sb", "2d", "1/3", "2/3", 0.848], ["O", "1a", 0, 0, 0], ["O", "6i", 0.1679, 0.8321, 0.7202]], "relaxed_in": "r²SCAN", "starting_structure": "a calculated one from the Materials Project"}, "ground_state": {"method": "r²SCAN", "program": "dft", "energy_above_hull_meV_per_atom": 0, "magnetic_order": "none"}, "run_times": {"this_property": ["HSE06 single point (13 atoms, 18 k-points): 7 s on 16 vCPUs (AMD EPYC).", "HSE06 DFPT permittivity and Born charges with their ground state (13 atoms, 18 k-points, further k-points of its own for the field's response): 35 s on 16 vCPUs (AMD EPYC).", "Together these used 11 vCPU-minutes."]}}